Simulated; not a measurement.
{"material": "amorphous Si₇₄N₂₆ at 2.535 g/cm³", "family": "covalent amorphous films", "design": {"base": "Si", "second": "N", "second_percent": 26, "third": null, "third_percent": 0, "fourth": null, "fourth_percent": 0, "packing": 99}, "nominal_atomic_percent": {"N": 26.0, "Si": 74.0}, "method": "One cell of this glass, which learned potentials quenched from the melt and DFT then relaxed. One cell's values scatter about the glass's. Springs hindered gas molecules from forming while it was hot, and where there is Si they also hinder any O from bonding to C or H. The density is an input. So fast a quench leaves far more dangling bonds than a real film has, and the composition may really crystallise or unmix. VASP then calculated the cells in r²SCAN+rVV10 at one k-point, without spin. A cell counts as relaxed if no force is over 0.15 eV/Å. A learned potential proposes how the ions follow a strain or a field, and directions in which it slides are pinned. That can leave one cell's modulus a fifth too high. The moduli are Voigt's averages, an upper bound. Neighbours are counted within 0.4 Å of the sum of their covalent radii but not across four-membered rings, and their means are over the atoms other than hydrogen. The mean bond length averages each kind of bond's median, and leaves out bonds to hydrogen. The formation energy is from the elements' crystals and molecules, whose runs had their own cutoff and k-meshes, with no correction. The electrons' responses are plain r²SCAN's. The spectrum is of independent electrons on a finer mesh, with the empty bands raised by HSE06's shift. The index is at 633 nm, from ε∞ in a finite field, with that spectrum's dispersion. A defect's absorption can pull a cell's index below √ε∞.", "check_against_measurements": {"summary": "Against measurements on deposited films, at their measured densities, this method's mean error, and its root-mean-square error in a change, were: Young's modulus 15% high and 31% (9 cases, and 4 with no value); index 31% high and 76% (10 cases, and 7 with no value); dielectric constant κ 4% low and 23% (13 cases, and 1 with no value). Over amorphous materials of all sorts, they were 1% high and 2% for 50 bond lengths, and 1% high and 13% for 53 coordination numbers. The index did no better than predicting no change. No formation energy or thermal conductivity was compared.", "properties": {"Young's modulus": {"bar": "missed, with an error in a change of 31%, against a bar of 22% and 143% for predicting no change", "least_change_taken_as_resolved": "37%"}, "dielectric constant κ": {"bar": "missed, with an error in a change of 23%, against a bar of 15% and 40% for predicting no change", "least_change_taken_as_resolved": "27%"}, "mean bond length": {"bar": "missed, with an error in a change of 2.7% among films, against a bar of 2% and 22% for predicting no change", "least_change_taken_as_resolved": "4%"}, "mean coordination number": {"bar": "missed, with an error in a change of 13% (15% among films), against a bar of 10% and 69% for predicting no change", "least_change_taken_as_resolved": "17%"}}, "failed": {"refractive index": "an error in a change of 76%, against a bar of 3.5% and 18% for predicting no change"}}, "atoms_in_the_cell": {"N": 26, "Si": 74}, "density_g_per_cm3": 2.535, "youngs_modulus_gpa": 147.143, "mean_coordination": 3.68, "mean_bond_length_angstrom": 2.114, "formation_energy_ev_per_atom": -0.236, "pressure_gpa": -2.472, "bulk_modulus_gpa": 91.497, "shear_modulus_gpa": 59.719, "hse06_gap_between_levels_at_gamma_ev": 0.346, "failures": ["It gave no response to a field. Its gap in r²SCAN is under 0.25 eV, which is too narrow for a finite field."], "structure_from_the_learned_potential": {"cubic_cell_side_angstrom": 11.696, "positions_angstrom": {"N": [[9.612, 1.51, 5.845], [1.881, 9.803, 4.002], [0.255, 0.108, 5.326], [2.894, 1.618, 5.831], [1.138, 6.579, 2.876], [3.128, 10.46, 6.49], [11.04, 2.427, 3.885], [9.328, 3.395, 11.456], [2.133, 4.227, 4.575], [1.513, 0.957, 2.862], [8.958, 6.256, 8.852], [0.818, 8.077, 0.408], [0.447, 2.849, 6.484], [6.503, 7.078, 10.131], [4.625, 11.458, 4.571], [2.943, 4.054, 7.238], [11.114, 4.989, 4.391], [0.9, 3.715, 2.183], [9.242, 4.573, 2.353], [10.261, 7.459, 1.949], [8.815, 6.087, 11.683], [7.104, 4.433, 10.165], [11.44, 5.394, 0.538], [0.374, 2.862, 11.187], [10.707, 1.642, 1.431], [7.438, 6.94, 2.087]], "Si": [[9.771, 4.821, 0.671], [3.208, 1.308, 2.442], [6.824, 1.11, 10.205], [1.7, 8.852, 9.118], [10.539, 2.141, 11.504], [0.14, 3.822, 7.988], [3.507, 9.243, 7.702], [8.758, 7.445, 1.063], [5.026, 7.652, 6.943], [0.92, 4.909, 3.525], [4.153, 3.507, 1.875], [10.867, 10.569, 2.256], [6.517, 3.288, 1.721], [10.137, 9.82, 10.101], [6.306, 11.422, 4.063], [8.456, 1.282, 8.604], [9.344, 0.668, 2.005], [6.445, 10.549, 1.911], [8.872, 7.707, 7.825], [0.875, 7.17, 6.381], [6.845, 5.289, 4.829], [10.695, 5.913, 5.785], [0.105, 6.861, 1.428], [6.304, 4.418, 8.58], [3.243, 4.214, 11.53], [4.565, 3.39, 7.479], [5.315, 6.48, 8.964], [6.819, 9.158, 7.58], [7.482, 1.685, 3.33], [0.279, 2.135, 2.518], [2.925, 0.397, 7.139], [4.572, 8.331, 3.41], [1.952, 5.357, 7.94], [0.755, 0.388, 8.655], [11.358, 10.962, 6.816], [9.16, 0.107, 6.749], [1.623, 10.79, 10.393], [3.8, 4.495, 4.071], [0.849, 11.226, 3.746], [7.883, 5.993, 10.237], [4.143, 8.663, 0.916], [7.858, 11.564, 0.334], [3.344, 2.216, 10.266], [11.293, 8.738, 7.807], [4.761, 1.319, 8.628], [3.8, 11.603, 10.74], [8.226, 9.342, 11.436], [7.574, 3.134, 11.218], [9.766, 4.956, 7.876], [7.607, 10.421, 5.748], [2.077, 3.19, 5.984], [0.966, 4.14, 0.499], [4.817, 6.488, 4.803], [6.84, 8.393, 2.889], [8.467, 2.723, 5.251], [6.04, 8.575, 10.914], [4.134, 1.422, 4.586], [5.168, 10.023, 9.23], [8.54, 6.745, 5.707], [3.505, 10.095, 4.762], [10.471, 8.592, 3.286], [10.261, 0.504, 9.85], [2.328, 7.865, 11.182], [8.086, 3.383, 7.472], [1.106, 2.495, 9.642], [11.247, 1.731, 5.427], [9.96, 3.858, 3.812], [1.011, 8.084, 4.071], [8.486, 8.699, 4.488], [3.185, 5.985, 9.982], [5.447, 3.32, 5.28], [7.581, 5.24, 2.611], [0.084, 9.696, 0.152], [4.238, 11.063, 1.248]]}}, "structure_relaxed_by_dft": {"cubic_cell_side_angstrom": 11.696, "positions_angstrom": {"N": [[9.606, 1.55, 5.869], [1.868, 9.803, 4.025], [0.233, 0.104, 5.344], [2.902, 1.606, 5.866], [1.133, 6.566, 2.86], [3.111, 10.459, 6.517], [11.008, 2.404, 3.876], [9.304, 3.395, 11.474], [2.153, 4.199, 4.575], [1.52, 0.967, 2.901], [8.991, 6.251, 8.835], [0.803, 8.079, 0.411], [0.447, 2.863, 6.492], [6.522, 7.1, 10.111], [4.619, 11.431, 4.606], [2.967, 4.03, 7.241], [11.132, 4.964, 4.364], [0.914, 3.707, 2.18], [9.223, 4.589, 2.354], [10.252, 7.458, 1.943], [8.815, 6.099, 11.67], [7.115, 4.449, 10.146], [11.437, 5.383, 0.539], [0.358, 2.87, 11.175], [10.71, 1.662, 1.422], [7.43, 6.956, 2.059]], "Si": [[9.761, 4.828, 0.672], [3.218, 1.317, 2.502], [6.865, 1.139, 10.211], [1.674, 8.768, 9.121], [10.52, 2.149, 11.492], [0.148, 3.835, 8.009], [3.476, 9.212, 7.722], [8.76, 7.462, 1.039], [5.022, 7.669, 6.93], [0.944, 4.895, 3.514], [4.142, 3.501, 1.873], [10.86, 10.583, 2.25], [6.503, 3.316, 1.707], [10.155, 9.838, 10.014], [6.301, 11.42, 4.082], [8.457, 1.324, 8.583], [9.355, 0.698, 2.024], [6.457, 10.558, 1.933], [8.928, 7.705, 7.789], [0.879, 7.17, 6.349], [6.866, 5.315, 4.819], [10.692, 5.909, 5.746], [0.094, 6.855, 1.417], [6.31, 4.43, 8.571], [3.244, 4.165, 11.494], [4.602, 3.405, 7.444], [5.32, 6.497, 8.951], [6.851, 9.144, 7.566], [7.456, 1.704, 3.329], [0.278, 2.137, 2.521], [2.925, 0.388, 7.16], [4.56, 8.343, 3.423], [1.975, 5.36, 7.919], [0.775, 0.346, 8.674], [11.355, 10.953, 6.849], [9.163, 0.125, 6.759], [1.624, 10.721, 10.381], [3.816, 4.505, 4.072], [0.835, 11.228, 3.768], [7.906, 6.008, 10.211], [4.136, 8.659, 0.95], [7.845, 11.561, 0.358], [3.291, 2.133, 10.281], [11.287, 8.708, 7.826], [4.754, 1.364, 8.643], [3.781, 11.527, 10.772], [8.27, 9.383, 11.416], [7.555, 3.165, 11.224], [9.774, 4.945, 7.847], [7.635, 10.437, 5.754], [2.08, 3.176, 5.992], [0.965, 4.132, 0.49], [4.825, 6.504, 4.805], [6.835, 8.413, 2.864], [8.453, 2.74, 5.237], [6.062, 8.583, 10.936], [4.162, 1.413, 4.639], [5.127, 9.993, 9.264], [8.55, 6.756, 5.673], [3.488, 10.079, 4.793], [10.464, 8.6, 3.278], [10.258, 0.549, 9.829], [2.33, 7.845, 11.215], [8.076, 3.398, 7.449], [1.069, 2.483, 9.632], [11.238, 1.745, 5.439], [9.955, 3.86, 3.786], [1.016, 8.049, 4.064], [8.469, 8.714, 4.468], [3.196, 5.975, 9.996], [5.489, 3.317, 5.26], [7.562, 5.259, 2.6], [0.057, 9.709, 0.142], [4.243, 11.068, 1.306]]}}, "run_times": ["melt and quenches on learned NEPs in LAMMPS, and an anneal on PET-MAD-S 1.6, 6 runs (100 atoms): 3,930 to 4,200 s each on 4 vCPUs (AMD EPYC).", "r²SCAN+rVV10 relaxation in VASP, 6 runs (100 atoms): 392 to 981 s each on 16 vCPUs (AMD EPYC).", "r²SCAN response to a field in VASP, 3 runs (100 atoms): 1,556 to 3,380 s each on 16 vCPUs (AMD EPYC).", "r²SCAN+rVV10 force constants in VASP, 3 runs (100 atoms): 647 to 944 s each on 16 vCPUs (AMD EPYC).", "r²SCAN+rVV10 elastic constants in VASP, 6 runs (100 atoms): 1,069 to 1,561 s each on 16 vCPUs (AMD EPYC).", "HSE06 levels in VASP, 4 runs (100 atoms): 108 to 450 s each on 16 vCPUs (AMD EPYC).", "r²SCAN optical spectrum in VASP, 4 runs (100 atoms): 490 to 787 s each on 16 vCPUs (AMD EPYC, Intel Xeon).", "r²SCAN response to a field in VASP, with no result: 83 s on 16 vCPUs (AMD EPYC)."]}